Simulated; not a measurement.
{"formula": "MgIrGa2", "space_group": "P2_1/c", "property": "Mössbauer parameters", "of": {"nucleus": "193Ir"}, "method": {"name": "r²SCAN", "program": "dft", "known_error": "These runs use's own PAW data, which differ from the ground state's."}, "notes": ["Spin–orbit coupling is left out, which can move the gradients at and beside Ir. In our tests it moved some heavy elements' by next to nothing, and Bi's in Bi₂Se₃ by over half.", "The remaining notes are on the crystal's structure and ground state.", "In an intermetallic compound, boride, carbide or silicide of a transition metal, the gap in r²SCAN can be too wide as well as too narrow."], "caution": "The crystal's structure or ground state is in some doubt; see the notes after the results.", "structure": {"cell": {"a": 5.228, "b": 7.523, "c": 8.189, "beta": 125.07}, "sites": [["Mg", "4e", 0.1939, 0.0487, 0.3057], ["Ir", "4e", 0.2903, 0.1029, 0.6965], ["Ga", "4e", 0.2209, 0.7234, 0.0835], ["Ga", "4e", 0.3731, 0.1359, 0.0324]], "relaxed_in": "r²SCAN", "starting_structure": "a guess, made by putting other elements into another crystal's structure, and relaxing or resizing it with learned potentials"}, "values": {"sites": {"Ir": {"isomer_shift_mm_per_s": 0.0, "quadrupole_splitting_mm_per_s": 1.73, "Vzz_1e21_V_per_m2": 10.5, "asymmetry": 0.66, "Vzz_axis": "towards a neighbouring Ga"}}}, "ground_state": {"method": "r²SCAN", "program": "dft", "energy_above_hull_meV_per_atom": 0, "magnetic_order": "none"}, "notes_on_the_results": {"notes": ["The parameters are for atoms at rest. Velocities are for the γ ray of 73 keV. The splitting has the sign of eQVzz, for the ground level's tabulated quadrupole moment Q of +751 mb (Stone, IAEA, INDC(NDS)-0833, 2021).", "By Löwdin's projections in the DFT code, Ir's d orbitals hold 8.25 electrons, and dxy + dx²−y² − (dxz + dyz)/2 − dz² is +0.06, with z along the axis of Vzz. These counts move charge from anions to cations, so they compare only between sites with like neighbours, and to about 0.03 electron. A positive imbalance makes Vzz more positive, but uneven p orbitals, which aren't counted, often outweigh it.", "The isomer shift is against Ir metal, from the density at the nucleus by a straight line that is fitted to the measured shifts of 7 sites. So few sites make the known error itself unsure, and five of them are complex ions, which we calculated in salts of our own choice.", "The remaining notes are on the crystal's structure and ground state.", "Learned potentials relaxed some other structures of this formula and put them higher, and DFT didn't calculate them, so one may still be lower."]}, "run_times": {"this_property": ["r²SCAN single point with electric field gradients (16 atoms, 160 k-points): 27 s on 4 vCPUs (Intel Xeon).", "r²SCAN single point (16 atoms, 160 k-points): 16 s on 16 vCPUs (AMD EPYC).", "Together these used 6.1 vCPU-minutes."]}}